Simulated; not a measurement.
{"material": "amorphous Al₄₇Y₂₇Si₂₆ oxynitride with 31% N", "family": "silicate glasses and oxynitrides", "design": {"base": "Al", "second": "Y", "second_percent": 27, "third": "Si", "third_percent": 26, "fourth": null, "fourth_percent": 0, "nitrogen": 31}, "nominal_atomic_percent": {"Al": 19.49, "N": 18.14, "O": 40.38, "Si": 10.78, "Y": 11.2}, "method": "One cell of this glass, which learned potentials quenched from the melt and DFT then relaxed. One cell's values scatter about the glass's. Springs kept the hot anions from pairing. So fast a quench leaves more disorder than a real glass has, and the composition may really crystallise or unmix. VASP then calculated the cells in r²SCAN+rVV10 at one k-point, without spin. A cell counts as relaxed if no force is over 0.15 eV/Å. A learned potential proposes how the ions follow a strain or a field, and directions in which it slides are pinned. That can leave one cell's modulus a fifth too high. The moduli are Voigt's averages, an upper bound. Neighbours are counted within 1.32 times the cation's usual distance to its three nearest anions, and their means are over the cations. The mean bond length averages each kind of bond's median. The formation energy is from the elements' crystals and molecules, whose runs had their own cutoff and k-meshes, with no correction. The electrons' responses are plain r²SCAN's. The spectrum is of independent electrons on a finer mesh, with the empty bands raised by HSE06's shift. Tauc's line is fitted where α is 30,000 to 200,000 per cm, and no gap is given where it ends well below the cells' lowest transitions. The index is at 633 nm, from ε∞ in a finite field, with that spectrum's dispersion.", "check_against_measurements": {"summary": "Against measurements on dense films and bulk glasses of oxides and oxynitrides, this method's mean error, and its root-mean-square error in a change, were: density 1% low and 5% (45 cases); Young's modulus 18% low and 21% (29 cases); index 1% high and 3% (34 cases); dielectric constant κ 3% low and 37% (76 cases); Tauc gap 13% low and 23% (31 cases, and 1 with no value). Over amorphous materials of all sorts, they were 1% high and 2% for 50 bond lengths, and 1% high and 13% for 53 coordination numbers. No formation energy or thermal conductivity was compared.", "properties": {"density": {"bar": "met", "least_change_taken_as_resolved": "12%"}, "Young's modulus": {"bar": "missed, with an error in a change of 21% (23% among films), against a bar of 11% and 64% for predicting no change", "least_change_taken_as_resolved": "26%"}, "refractive index": {"bar": "missed, with an error in a change of 4.1% among films, against a bar of 3.5% and 19% for predicting no change", "least_change_taken_as_resolved": "7%"}, "dielectric constant κ": {"bar": "missed, with an error in a change of 37% (45% among films), against a bar of 15% and 90% for predicting no change", "least_change_taken_as_resolved": "45%"}, "Tauc gap": {"bar": "missed, with an error in a change of 23%, against a bar of 9% and 39% for predicting no change", "least_change_taken_as_resolved": "26%"}, "mean bond length": {"bar": "missed, with an error in a change of 2.7% among films, against a bar of 2% and 22% for predicting no change", "least_change_taken_as_resolved": "4%"}, "mean coordination number": {"bar": "missed, with an error in a change of 13% (15% among films), against a bar of 10% and 69% for predicting no change", "least_change_taken_as_resolved": "17%"}}}, "atoms_in_the_cell": {"Al": 19, "N": 18, "O": 40, "Si": 11, "Y": 11}, "density_g_per_cm3": 3.69, "youngs_modulus_gpa": 131.419, "mean_coordination": 4.756, "mean_bond_length_angstrom": 1.988, "formation_energy_ev_per_atom": -2.689, "static_dielectric_constant": 11.478, "refractive_index": 1.882, "tauc_gap_ev": 4.515, "bulk_modulus_gpa": 101.353, "shear_modulus_gpa": 51.18, "electronic_dielectric_constant": 3.447, "hse06_gap_between_levels_at_gamma_ev": 4.226, "failures": [], "structure_from_the_learned_potential": {"cubic_cell_side_angstrom": 10.675, "positions_angstrom": {"Al": [[6.904, 4.895, 3.65], [1.007, 5.651, 0.204], [4.005, 6.267, 4.739], [10.395, 0.62, 8.756], [8.872, 6.292, 1.184], [6.676, 3.88, 1.193], [0.341, 0.198, 5.359], [4.348, 3.657, 3.537], [6.829, 1.929, 4.311], [2.914, 0.212, 6.326], [3.244, 3.68, 6.464], [5.333, 10.03, 4.341], [5.679, 9.253, 0.343], [8.372, 9.116, 10.098], [1.812, 8.041, 5.75], [5.691, 6.794, 2.138], [7.836, 3.29, 6.352], [3.929, 4.881, 0.533], [8.964, 1.264, 1.066]], "N": [[0.833, 7.027, 4.588], [0.351, 10.536, 7.154], [3.016, 9.837, 7.831], [5.767, 6.338, 4.051], [8.851, 10.106, 0.949], [9.726, 2.174, 2.451], [4.251, 6.968, 8.937], [0.976, 7.951, 7.399], [10.044, 4.744, 0.853], [6.161, 3.245, 3.067], [9.311, 7.52, 10.242], [3.894, 9.209, 0.011], [6.605, 0.316, 3.515], [6.144, 2.455, 5.934], [3.365, 1.931, 6.765], [0.381, 2.044, 5.223], [1.981, 9.949, 4.987], [7.243, 5.545, 1.856]], "O": [[4.39, 6.655, 0.837], [1.162, 6.432, 1.797], [8.469, 2.283, 4.892], [6.287, 8.437, 1.828], [0.11, 5.575, 9.126], [9.654, 3.931, 6.673], [7.495, 2.378, 0.64], [4.039, 4.613, 7.669], [1.535, 4.187, 6.675], [0.294, 2.304, 8.124], [3.976, 4.596, 2.195], [1.399, 3.279, 1.986], [3.755, 4.502, 4.955], [5.703, 0.374, 0.13], [6.69, 8.905, 9.604], [9.163, 6.86, 7.378], [5.456, 4.186, 10.574], [1.62, 8.782, 2.58], [1.624, 0.589, 2.544], [3.252, 7.033, 3.389], [8.813, 10.206, 8.642], [7.746, 2.87, 8.123], [7.731, 4.761, 5.194], [5.91, 8.672, 5.268], [3.41, 7.246, 6.112], [8.113, 5.382, 9.217], [9.414, 7.601, 2.222], [6.269, 6.746, 6.818], [9.636, 1.583, 10.106], [9.614, 10.01, 4.755], [0.9, 10.082, 9.584], [10.188, 4.188, 3.715], [4.693, 0.058, 5.834], [4.007, 10.085, 3.139], [3.5, 2.144, 3.291], [2.443, 4.799, 10.293], [1.91, 7.331, 10.251], [3.222, 1.722, 0.775], [5.407, 0.849, 8.176], [8.197, 7.548, 4.963]], "Si": [[5.028, 1.502, 6.7], [9.868, 2.543, 4.109], [2.359, 1.993, 2.113], [3.573, 7.616, 10.355], [0.373, 3.025, 6.656], [1.658, 7.152, 3.142], [6.634, 7.196, 5.296], [2.385, 10.028, 3.326], [1.381, 9.451, 8.048], [10.487, 3.703, 2.093], [9.344, 6.446, 8.928]], "Y": [[9.504, 3.636, 9.325], [9.751, 5.855, 5.343], [9.393, 8.933, 6.721], [8.267, 9.247, 3.061], [7.215, 1.119, 9.332], [3.608, 0.447, 9.65], [4.909, 8.528, 7.531], [5.822, 5.356, 8.56], [5.247, 1.237, 1.984], [0.275, 8.695, 0.776], [2.312, 6.022, 8.18]]}}, "structure_relaxed_by_dft": {"cubic_cell_side_angstrom": 10.659, "positions_angstrom": {"Al": [[6.904, 4.897, 3.64], [1.002, 5.643, 0.192], [4.003, 6.26, 4.745], [10.389, 0.627, 8.742], [8.852, 6.288, 1.177], [6.66, 3.883, 1.186], [0.345, 0.204, 5.348], [4.351, 3.65, 3.541], [6.825, 1.928, 4.302], [2.914, 0.203, 6.32], [3.24, 3.673, 6.458], [5.336, 10.003, 4.328], [5.656, 9.244, 0.339], [8.352, 9.099, 10.08], [1.808, 8.022, 5.742], [5.659, 6.79, 2.14], [7.822, 3.3, 6.342], [3.91, 4.863, 0.531], [8.95, 1.27, 1.061]], "N": [[0.851, 6.997, 4.582], [0.358, 10.526, 7.143], [3.013, 9.807, 7.818], [5.764, 6.337, 4.049], [8.82, 10.098, 0.939], [9.704, 2.179, 2.447], [4.235, 6.968, 8.932], [0.949, 7.934, 7.378], [10.018, 4.743, 0.843], [6.161, 3.243, 3.059], [9.289, 7.506, 10.235], [3.871, 9.202, 0.014], [6.605, 0.32, 3.505], [6.139, 2.451, 5.92], [3.359, 1.922, 6.758], [0.388, 2.048, 5.214], [1.975, 9.923, 4.984], [7.217, 5.55, 1.847]], "O": [[4.364, 6.639, 0.835], [1.177, 6.384, 1.797], [8.46, 2.285, 4.893], [6.263, 8.431, 1.823], [0.102, 5.568, 9.101], [9.638, 3.928, 6.665], [7.493, 2.393, 0.628], [4.038, 4.592, 7.669], [1.534, 4.194, 6.652], [0.299, 2.303, 8.109], [3.975, 4.569, 2.19], [1.392, 3.272, 1.982], [3.763, 4.497, 4.955], [5.694, 0.378, 0.124], [6.669, 8.891, 9.581], [9.125, 6.866, 7.374], [5.438, 4.169, 10.556], [1.622, 8.751, 2.57], [1.616, 0.582, 2.547], [3.265, 7.018, 3.381], [8.802, 10.184, 8.626], [7.739, 2.858, 8.101], [7.719, 4.765, 5.19], [5.937, 8.67, 5.276], [3.409, 7.241, 6.11], [8.094, 5.372, 9.214], [9.417, 7.586, 2.222], [6.26, 6.731, 6.815], [9.639, 1.58, 10.094], [9.605, 10.007, 4.736], [0.9, 10.067, 9.572], [10.174, 4.192, 3.714], [4.683, 0.057, 5.805], [4.0, 10.061, 3.136], [3.491, 2.143, 3.303], [2.432, 4.778, 10.27], [1.884, 7.318, 10.239], [3.218, 1.706, 0.783], [5.413, 0.822, 8.143], [8.2, 7.528, 4.955]], "Si": [[5.021, 1.496, 6.678], [9.858, 2.543, 4.103], [2.353, 1.99, 2.121], [3.55, 7.611, 10.347], [0.377, 3.028, 6.641], [1.666, 7.119, 3.13], [6.635, 7.178, 5.295], [2.38, 9.999, 3.325], [1.378, 9.429, 8.035], [10.467, 3.71, 2.088], [9.32, 6.44, 8.919]], "Y": [[9.489, 3.63, 9.301], [9.752, 5.854, 5.352], [9.381, 8.927, 6.71], [8.263, 9.227, 3.058], [7.208, 1.116, 9.316], [3.601, 0.458, 9.623], [4.918, 8.538, 7.543], [5.806, 5.353, 8.555], [5.241, 1.241, 1.979], [0.281, 8.705, 0.773], [2.306, 6.011, 8.161]]}}, "run_times": ["melt and quench on the learned potential PET-MAD-S 1.6 (with VASP's single points, to correct its pressure), 6 runs (99 to 101 atoms): 5,257 to 8,368 s each on 4 vCPUs (AMD EPYC).", "r²SCAN+rVV10 relaxation in VASP, 6 runs (99 to 101 atoms): 217 to 813 s each on 16 vCPUs (AMD EPYC, Intel Xeon).", "r²SCAN response to a field in VASP, 4 runs (99 to 101 atoms): 1,253 to 1,791 s each on 16 vCPUs (AMD EPYC).", "r²SCAN+rVV10 force constants in VASP, 4 runs (99 to 101 atoms): 368 to 793 s each on 16 vCPUs (AMD EPYC, Intel Xeon).", "r²SCAN+rVV10 elastic constants in VASP, 6 runs (99 to 101 atoms): 561 to 1,410 s each on 16 vCPUs (AMD EPYC, Intel Xeon).", "HSE06 levels in VASP, 4 runs (99 to 101 atoms): 121 to 255 s each on 16 vCPUs (AMD EPYC, Intel Xeon).", "r²SCAN optical spectrum in VASP, 4 runs (99 to 101 atoms): 521 to 1,066 s each on 16 vCPUs (AMD EPYC, Intel Xeon)."]}